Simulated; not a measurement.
{"formula": "NH4ScF4", "space_group": "Pnma", "property": "Bader charges", "method": {"name": "r²SCAN+rVV10, with Bader's analysis of the density", "program": "our DFT code", "known_error": "In our tests on over 100 crystals, our DFT code's and VASP's mean charges of an element differed by 0.01 e in the median, and by about 0.3 e at most, in perchlorates, where our DFT code's match a calculation with all the electrons."}, "notes": ["A Bader charge is not an oxidation state: in a salt it's usually smaller, and in an alloy it also counts how the atoms share the space.", "Our own script averages the atoms' charges, and gives any maximum of the density on a bond between two like atoms of a non-metal or metalloid to those atoms.", "The remaining notes are on the crystal's structure and ground state.", "The gap in r²SCAN+rVV10 is typically 20 to 30% too narrow, by our tests."], "structure": {"cell": {"a": 13.385, "b": 7.735, "c": 8.004}, "sites": [["N", "4c", 0.0054, 0.25, 0.1234], ["N", "4c", 0.0099, 0.25, 0.6256], ["H", "4c", 0.0511, 0.25, 0.021], ["H", "4c", 0.0537, 0.25, 0.521], ["H", "4c", 0.0496, 0.25, 0.2276], ["H", "4c", 0.0558, 0.25, 0.7279], ["H", "8d", 0.0333, 0.6396, 0.3734], ["H", "8d", 0.0377, 0.6395, 0.8772], ["Sc", "8d", 0.2489, 0.5002, 0.3743], ["F", "4c", 0.2841, 0.25, 0.3285], ["F", "4c", 0.2872, 0.25, 0.9201], ["F", "8d", 0.1037, 0.054, 0.3705], ["F", "8d", 0.1062, 0.0551, 0.8786], ["F", "8d", 0.2472, 0.5473, 0.1243]], "relaxed_in": "r²SCAN+rVV10", "starting_structure": "a measured one from the Crystallography Open Database"}, "values": {"mean_charges_e": {"N": -1.17, "H": 0.51, "Sc": 2.26, "F": -0.78}, "mean_basin_volumes_Å3": {"N": 15.6, "H": 2.5, "Sc": 8.1, "F": 16.3}}, "ground_state": {"method": "r²SCAN+rVV10", "program": "our DFT code", "energy_above_hull_meV_per_atom": 0, "magnetic_order": "none"}, "notes_on_the_results": {"notes": ["The basins leave out 5% of the cell, where the density is under 0.001 electrons per bohr³."]}, "run_times": {"this_property": ["Our DFT code, r²SCAN+rVV10 single point with Bader charges (80 atoms, 75 k-points): 44 s on 16 vCPUs (AMD EPYC)."]}}